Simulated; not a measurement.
{"formula": "CoCu2", "space_group": "Cmcm", "property": "orbital make-up of the electronic states", "method": {"name": "r²SCAN, with Löwdin's projections of the states", "program": "our DFT code", "known_error": "In our tests on 61 crystals, our DFT code and VASP agreed within 0.05 eV on a centre and 1 point on a share nine times in ten, but another choice of orbitals often changes a share by 10 to 60% of itself, and typically moves a centre by 0.1 eV, or by 0.3 for an early metal's d and 0.7 for a metal's p."}, "notes": ["Our DFT code projects the states on free atoms' orbitals, made orthogonal by Löwdin's method, and our own script averages over energy, so counts and shares are approximate.", "A shell's centre is the mean energy of the middle 80% of its filled states, over all its element's atoms, and its marks are the means around their 10% and 90% points. Its count includes its share of the bonds, so a formally empty shell has one too.", "Energies are from the Fermi level, and states are counted down to −12 eV. A shell may have gaps between its marks, so its centre is a mean and needn't be a level. Weight in a distant band can pull a mark far out, and the centre too.", "Densities of states are of both spins, and are converged to about 5%, except beside narrow peaks and in dips. Those at the Fermi level are averaged over about 0.1 eV, so beside a steep edge they take in its tail.", "The rest of the states lies in shells that aren't named, such as most elements' outer s, or in no orbital, as between the atoms. Most metals' empty p shells aren't projected on, so their neighbours' counts and shares take in part of that weight.", "The remaining notes are on the crystal's structure and ground state.", "r²SCAN puts the magnetic metals Cr, Fe and Co too low in energy beside many of their compounds, so one that has been made can seem unstable, most of all where that element is among its competing phases.", "r²SCAN can give a metal moments that are too large, or that the real one lacks, and can choose the wrong order."], "values": {"filled_shells": {"Co 3d": {"electrons_per_atom": 7.8, "centre_eV": -2.7, "lower_mark_eV": -4.8, "upper_mark_eV": -0.8}, "Cu 3d": {"electrons_per_atom": 9.8, "centre_eV": -3.09, "lower_mark_eV": -4.7, "upper_mark_eV": -1.7}}, "states_at_the_fermi_level_per_eV_per_atom": 0.49, "mean_states_per_eV_per_atom_in_ranges_from_the_fermi_level": {"−1.5 to 0 eV": 0.73, "−0.3 to 0 eV": 0.5, "0 to 0.3 eV": 0.48, "0 to 1.5 eV": 0.58}, "shares_at_the_fermi_level_percent": {"Co 3d": 50, "Cu 3d": 15, "the rest": 34}, "states_at_the_fermi_level_per_eV_per_atom_of_its_element": {"Co 3d": 0.74, "Cu 3d": 0.11}}, "structure": {"cell": {"a": 2.498, "b": 13.198, "c": 4.112}, "sites": [["Co", "4c", 0, 0.2283, 0.25], ["Cu", "4c", 0, 0.5588, 0.25], ["Cu", "4c", 0, 0.8922, 0.25]], "relaxed_in": "r²SCAN", "starting_structure": "a calculated one from the Alexandria database"}, "ground_state": {"method": "r²SCAN", "program": "our DFT code", "energy_above_hull_meV_per_atom": 107, "magnetic_order": "antiferromagnetic"}, "notes_on_the_results": {"notes": ["Within 1.5 eV of the Fermi level the density of states, per eV and atom and averaged over about 0.1 eV, is highest (1.13) at the lower end of that range. Within 1.5 eV of the Fermi level it is lowest (0.41) at the upper end of that range."]}, "run_times": {"this_property": ["Our DFT code, r²SCAN single point with density of states (12 atoms, 378 k-points, 2,080-point k-mesh for the density of states, spin-polarised): 77 s on 16 vCPUs (Intel Xeon)."]}}